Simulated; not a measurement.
{"formula": "ScGa3N4", "space_group": "Cm", "property": "a calculation that gave no result", "of": {"calculation": "a search for hops corrected by DFT", "settings": {"ion": "N", "by": "vacancy", "directions": 1}}, "method": {"name": "a search for hops corrected by DFT, for the crystal as relaxed in r²SCAN", "program": "UPET 0.3.1, and the DFT code"}, "notes": ["The remaining notes are on the crystal's structure and ground state.", "The gap in r²SCAN is typically 20 to 30% too narrow, by our tests."], "structure": {"cell": {"a": 11.922, "b": 3.263, "c": 5.664, "beta": 118.33}, "sites": [["Sc", "2a", 0, 0, 0], ["Ga", "2a", 0.2433, 0, 0.9038], ["Ga", "2a", 0.4974, 0, 0.4916], ["Ga", "2a", 0.7493, 0, 0.4161], ["N", "2a", 0.057, 0, 0.7067], ["N", "2a", 0.3067, 0, 0.3015], ["N", "2a", 0.5645, 0, 0.242], ["N", "2a", 0.8014, 0, 0.8011]], "relaxed_in": "r²SCAN", "starting_structure": "an ordered model of a disordered alloy, made by putting other elements into a structure from the Materials Project or the Crystallography Open Database and relaxing it with the learned potential PET-OMat"}, "ground_state": {"method": "r²SCAN", "program": "dft", "energy_above_hull_meV_per_atom": 135, "magnetic_order": "none"}, "notes_on_the_results": {"notes": ["No barrier is given for N by vacancies, since DFT didn't settle the saddle in 10 steps from the learned potential's structure. The search ran in the learned potential PET-MAD, in a supercell of 64 atoms that repeats every 8.6 Å, with the crystal's lattice held. The vacancy is made by removing N³⁻, against a uniform background charge. A real vacancy may take a lower charge than that. As the potential relaxes it in this supercell, without DFT, the vacancy is lowest at N1. It is 0.04 eV higher at N3, 0.12 eV higher at N2 and 0.14 eV higher at N4. In r²SCAN, N2 is the lowest, and N1 is 0.62 eV higher, N4 is 1.02 eV higher and N3 is 1.09 eV higher. Energies are counted from the vacancy's lowest form, and the potential's values, in the same supercell, are in brackets. Those come from structures that the potential relaxed and DFT didn't. The vacancy's hop calculated in r²SCAN is one from N4 to N4, of 3.26 Å along b, with its saddle at 2.23 eV (2.56). DFT's steps broke off before they had settled the saddle at 2.23 eV, so that energy is only the last step's, and is no result. The potential's own energies, on structures that it relaxed and DFT didn't, give 2.56 eV in this supercell. Taken as they stand, DFT's give a path along b at 2.23 eV. That figure comes from a run that broke down, so it is no result. In the supercell the potential has 2.77 eV for the saddle that limits its own easiest path, and on the same structures, with no atom moved, a second potential, PET-OMat, has 2.33 eV."]}, "run_times": {"this_calculation": ["The learned potential PET-MAD, relaxations and nudged elastic bands for a vacancy's hops (63 atoms, at least 13 paths, minima and saddles relaxed again with 319 atoms): 21 min on 16 vCPUs (AMD EPYC).", "The learned potential PET-MAD, finite-difference Hessian to precondition DFT's steps, 5 runs (63 atoms): 31 to 36 s each on 4 vCPUs (Intel Xeon), summing to 2.8 min.", "r²SCAN single point, 30 runs (63 atoms, 1 k-point, charged cell): 9 to 19 s each on 4 vCPUs (AMD EPYC), summing to 7.6 min.", "Together these used 6.2 vCPU-hours."]}}